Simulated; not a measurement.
{"formula": "Ca2Ag6In", "space_group": "P-3m1", "property": "Bader charges", "method": {"name": "r²SCAN, with Bader's analysis of the density", "program": "our DFT code", "known_error": "In our tests on over 100 crystals, our DFT code's and VASP's mean charges of an element differed by 0.01 e in the median, and by about 0.3 e at most, in perchlorates, where our DFT code's match a calculation with all the electrons."}, "notes": ["A Bader charge is not an oxidation state: in a salt it's usually smaller, and in an alloy it also counts how the atoms share the space.", "Our own script averages the atoms' charges, and gives any maximum of the density on a bond between two like atoms of a non-metal or metalloid to those atoms.", "Electrons between the atoms, as in an electride, count as an atom's unless the density has a maximum there."], "values": {"mean_charges_e": {"Ca": 1.42, "Ag": -0.44, "In": -0.17}, "mean_basin_volumes_Å3": {"Ca": 15.0, "Ag": 23.3, "In": 25.4}}, "structure": {"cell": {"a": 5.939, "c": 6.388}, "sites": [["Ca", "2d", "1/3", "2/3", 0.1453], ["Ag", "6i", 0.1769, 0.8231, 0.6668], ["In", "1a", 0, 0, 0]], "relaxed_in": "r²SCAN", "starting_structure": "a calculated one from the Alexandria database"}, "ground_state": {"method": "r²SCAN", "program": "our DFT code", "energy_above_hull_meV_per_atom": 30, "magnetic_order": "none"}, "run_times": {"this_property": ["Our DFT code, r²SCAN single point with Bader charges (9 atoms, 486 k-points): 25 s on 4 vCPUs (Intel Xeon)."]}}